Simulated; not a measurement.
{"formula": "RuP2", "space_group": "Pnnm", "property": "relaxed structure and ground state", "method": {"name": "optB88-vdW", "program": "VASP 6.6.1", "in_general": "The crystal is relaxed with density functional theory in VASP, a plane-wave PAW code, using optB88-vdW, a nonlocal van der Waals functional, with spin. DFT starts from a learned potential's guess (PET-MAD or PET-OMat) where that lies near the starting structure, and from the starting structure too where the guess goes far. A few collinear magnetic orders are tried wherever a moment survives, and the relaxation keeps the starting symmetry unless such an order lowers it. All this is at 0 K, for perfectly ordered crystals, without zero-point energy, spin–orbit coupling or a Hubbard U. VASP gives the energies, forces and stresses, and our own optimiser moves the atoms and the cell, with the stress corrected for the finite cutoff."}, "structure": {"cell": {"a": 5.154, "b": 5.943, "c": 2.921}, "sites": [["Ru", "2a", 0, 0, 0], ["P", "4g", 0.1626, 0.373, 0]], "relaxed_in": "optB88-vdW", "starting_structure": "a measured one from the Crystallography Open Database", "before_relaxation": {"space_group": "Pnnm", "cell": {"a": 5.117, "b": 5.892, "c": 2.871}, "sites": [["Ru", "2a", 0, 0, 0], ["P", "4g", 0.1617, 0.3727, 0]]}}, "values": {"volume_Å3_per_atom": 14.91, "density_g_per_cm3": 6.05, "formation_energy_eV_per_atom": -0.6, "band_gap_eV": 0.49, "least_direct_gap_eV": 0.94, "magnetic_order": "none"}, "measured": ["Measured at an unlisted temperature: a = 5.117 Å, b = 5.892 Å and c = 2.871 Å (Acta Chemica Scandinavica A 31, 253, 1977; COD 9009913). The relaxed volume is 3.4% larger. In the measured cell, the relaxed fractional coordinates put every atom within 0.01 Å of its measured place."], "notes_on_the_results": {"notes": ["Relaxed RuP₂: space group Pnnm, 6 atoms in the primitive cell, 14.91 Å³ per atom, 6.05 g/cm³", "Neighbours: Ru has 6 P (2 at 2.37 and 4 at 2.39 Å) and 2 Ru at 2.92 Å [RuP₆ octahedron, angles 75 to 105°]. P has 1 P at 2.26 Å and 3 Ru (1 at 2.37 and 2 at 2.39 Å).", "Formation energy: −0.600 eV per atom, from hcp Ru (space group P6_3/mmc) and black P (space group Cmce; measured enthalpies start from red P or else from white P, which lies higher).", "Magnetism: no moments survive from a start with parallel spins.", "Band gap (optB88-vdW): 0.49 eV, indirect, from a point near k = (0.5, 0.5, 0.14) to a point near k = (0, 0, 0.22). The least direct gap is 0.94 eV, at a point near k = (0, 0.26, 0.24). Here k is in the reciprocal axes of the conventional cell."]}, "run_times": {"this_calculation": ["VASP, optB88-vdW single point, 3 runs (6 atoms): from 23 s (60 k-points, spin-polarised, light settings) to 46 s (256 k-points) on 16 vCPUs, summing to 97 s.", "The learned potential PET-OMat, finite-difference Hessian to precondition DFT's relaxation (6 atoms): 12 s on 4 vCPUs (AMD EPYC).", "VASP, optB88-vdW relaxation (6 atoms, 108 k-points, 4 steps): 68 s on 16 vCPUs (Intel Xeon).", "VASP, optB88-vdW single point with band energies (6 atoms, 224 k-points, bands at 309 k-points): 84 s on 16 vCPUs (AMD EPYC).", "Together these used 67 vCPU-minutes."]}}